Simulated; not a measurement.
{"formula": "YMnCoB2", "space_group": "I-4m2", "property": "electric field gradients and quadrupole couplings", "method": {"name": "r²SCAN", "program": "dft", "known_error": "In our tests on 74 crystals, none a known magnet or with a U, 83 quadrupole couplings lay typically 10% from the measured ones, but small ones can be far off, and in four salts with nearly degenerate d orbitals Fe's Mössbauer splittings were mostly 1.6 to 3 times too large."}, "notes": ["The gradients are for atoms at rest. Vzz is the tensor's principal value of largest size. A coupling is the size of eQVzz/h, for the isotope's tabulated quadrupole moment Q (Stone, IAEA, INDC(NDS)-0833, 2021).", "The gradients are those of the magnetic state, whose order, uneven filling of the orbitals or slight distortion can give a site a gradient or an asymmetry that the structure's symmetry forbids. Where it makes a site's atoms differ, the largest is given. An NQR line leaves out the hyperfine field of that order, which would split it.", "The remaining notes are on the crystal's structure and ground state.", "r²SCAN puts the magnetic metals Cr, Fe and Co too low in energy beside many of their compounds, so one that has been made can seem unstable, most of all where that element is among its competing phases.", "r²SCAN can give a metal moments that are too large, or that the real one lacks, and can choose the wrong order."], "caution": "Some of these results are doubtful; see the notes after them.", "structure": {"cell": {"a": 3.535, "c": 9.718}, "sites": [["Y", "2a", 0, 0, 0], ["Mn", "2c", 0, 0.5, 0.25], ["Co", "2d", 0, 0.5, 0.75], ["B", "4e", 0, 0, 0.3578]], "relaxed_in": "r²SCAN", "starting_structure": "a calculated one from the Alexandria database"}, "values": {"sites": {"Y": {"Vzz_1e21_V_per_m2": -7.7, "asymmetry": 0.0}, "Mn": {"Vzz_1e21_V_per_m2": 3.28, "asymmetry": 0.0, "isotope": "55Mn", "quadrupole_coupling_size_MHz": 26.2, "highest_NQR_line_MHz": 7.86}, "Co": {"Vzz_1e21_V_per_m2": 2.27, "asymmetry": 0.0, "isotope": "59Co", "quadrupole_coupling_size_MHz": 23.0, "highest_NQR_line_MHz": 4.93}, "B": {"Vzz_1e21_V_per_m2": 1.09, "asymmetry": 0.38, "Vzz_axis": "along c", "isotope": "11B", "quadrupole_coupling_size_MHz": 1.06, "highest_NQR_line_MHz": 0.545}}}, "ground_state": {"method": "r²SCAN", "program": "dft", "energy_above_hull_meV_per_atom": 61, "magnetic_order": "ferromagnetic"}, "notes_on_the_results": {"notes": ["By Löwdin's projections, B's p orbital along the axis of Vzz holds 0.82 electrons, and the two across it 0.96 each on average. These counts move charge from anions to cations, so they compare only between sites with like neighbours, and to about 0.03 electron. In our tests an imbalance of under 0.2 electron followed the gradient poorly.", "At Y, Mn and Co, a coarser mesh of k-points may change the gradient by up to a quarter, or by 0.04 × 10²¹ V/m² where it is small."]}, "run_times": {"this_property": ["r²SCAN single point with electric field gradients (5 atoms, 6,561 k-points, spin-polarised): 51 s on 16 vCPUs (AMD EPYC).", "r²SCAN single point with electric field gradients (5 atoms, 3,087 k-points, spin-polarised): 71 s on 4 vCPUs (AMD EPYC).", "r²SCAN single point (5 atoms, 1,568 k-points, spin-polarised): 52 s on 4 vCPUs (AMD EPYC).", "Together these used 22 vCPU-minutes."]}}